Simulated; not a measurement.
{"formula": "CsAg2BiS3", "space_group": "P2_1/c", "property": "relaxed structure and formation energy", "method": {"name": "r²SCAN+rVV10", "program": "dft"}, "notes": ["A learned potential took the relaxation's first steps, and DFT finished it. No distortion of lower symmetry was looked for, except any that an order of spins or orbitals brings, so the crystal may be unstable against one.", "The values with spin–orbit coupling rest on a further run, with no atom moved. All the others leave it out. In our tests on four compounds of Pb, formation energies lay 0.12 eV per atom below measured enthalpies on average without the coupling, and 0.03 below with it.", "The hull is built from a list of measured and predicted phases of these elements, in the same method. Most of those were relaxed by a learned potential and then loosely by DFT, which in a few left the potential's cell as it was.", "In our tests the cohesive energies of 22 transition metals missed by 0.4 eV per atom on average, and a compound carries its elements' errors in proportion.", "Without spin–orbit coupling, which lowers free atoms of Tl, Pb, Bi and Po, the cohesive energy is too high.", "A label such as Ag1 counts that element's sites, in the structure's order.", "The formation energy is relative to bcc Cs, fcc Ag, rhombohedral Bi and orthorhombic S₈.", "Our list of phases has no other structure of this formula, so none was compared.", "r²SCAN+rVV10 puts Cu's and Ag's filled d levels too high, so such a compound's gap is typically 0.6 to 1.1 eV too narrow, and can close.", "With spin–orbit coupling a gap in r²SCAN+rVV10 is usually too narrow, so it needn't be nearer the real one than the gap without."], "caution": "Some of these results are doubtful; see the notes after them.", "values": {"formation_energy_eV_per_atom": -0.593, "energy_above_hull_meV_per_atom": 0, "cohesive_energy_eV_per_atom": 3.29, "band_gap_eV": 1.33, "gap_is_direct": false, "least_direct_gap_eV": 1.39, "density_g_per_cm3": 5.92, "volume_Å3_per_atom": 26.18, "magnetic_order": "none", "formation_energy_with_spin_orbit_eV_per_atom": -0.545, "band_gap_with_spin_orbit_eV": 0.89, "least_direct_gap_with_spin_orbit_eV": 0.96, "dimensions_of_bonding": 3, "is_polar": false, "nearest_neighbours_Å": {"Ag–S": 2.39, "Bi–S": 2.74, "Cs–S": 3.51}, "neighbours": {"Cs": "7 S at 3.51 to 3.94 Å and 2 Ag at 3.64 and 3.65 Å", "Ag1": "2 S at 2.39 and 2.40 Å (178° apart) and 2 Ag at 2.99 and 3.09 Å", "Ag2": "4 S at 2.47 to 2.84 Å and 2 Ag at 2.99 and 3.09 Å [AgS₄, with angles of 92 to 142°]", "Bi": "6 S at 2.74 to 2.92 Å [BiS₆ octahedron, angles 86 to 93°]", "S1": "3 Ag (1 at 2.39, 1 at 2.40 and 1 at 2.47 Å) and 4 Cs at 3.51 to 3.94 Å", "S2": "2 Ag at 2.56 and 2.75 Å, 3 Bi (1 at 2.74, 1 at 2.89 and 1 at 2.92 Å) and 1 Cs at 3.53 Å", "S3": "3 Bi (1 at 2.75, 1 at 2.79 and 1 at 2.85 Å), 1 Ag at 2.84 Å and 2 Cs at 3.53 and 3.55 Å"}, "shortest_distances_of_other_pairs_Å": {"Ag–Bi": 3.83, "Bi–Bi": 3.96}, "lowest_mixture_of_other_formulas": [{"formula": "Cs2Bi4S7", "space_group": "P2_1/m", "share_of_atoms": 0.464, "formation_energy_eV_per_atom": -0.772, "structure_is_by_analogy": true}, {"formula": "CsAg3S2", "space_group": "C2/m", "share_of_atoms": 0.321, "formation_energy_eV_per_atom": -0.513, "structure_is_from": "the Materials Project"}, {"formula": "CsAg7S4", "space_group": "P4/n", "share_of_atoms": 0.214, "formation_energy_eV_per_atom": -0.319, "structure_is_from": "the Materials Project"}], "energy_above_that_mixture_meV_per_atom": -1}, "measured": ["Measured at an unlisted temperature: a = 13.352 Å, b = 8.105 Å, c = 6.916 Å and β = 99.77° (Huang et al., Journal of Alloys and Compounds, 2001; COD 1509752). The relaxed volume is 0.6% smaller. In the measured cell, the relaxed fractional coordinates put every atom within 0.07 Å of its measured place.", "Measured: volume 26.34 Å³/atom (diffraction)."], "structure": {"cell": {"a": 13.335, "b": 8.1, "c": 6.882, "beta": 99.57}, "sites": [["Cs", "4e", 0.1765, 0.1185, 0.318], ["Ag", "4e", 0.0861, 0.7468, 0.5308], ["Ag", "4e", 0.2646, 0.6419, 0.3505], ["Bi", "4e", 0.4972, 0.1296, 0.7538], ["S", "4e", 0.0866, 0.5443, 0.2771], ["S", "4e", 0.3759, 0.6378, 0.0482], ["S", "4e", 0.3783, 0.1243, 0.0446]], "relaxed_in": "r²SCAN+rVV10", "before_relaxation": {"source": "a measured one from the Crystallography Open Database", "space_group": "P2_1/c", "cell": {"a": 13.352, "b": 8.105, "c": 6.916, "beta": 99.77}, "sites": [["Cs", "4e", 0.177, 0.1167, 0.3143], ["Ag", "4e", 0.0835, 0.7479, 0.5289], ["Ag", "4e", 0.2661, 0.6352, 0.3474], ["Bi", "4e", 0.4985, 0.1337, 0.7571], ["S", "4e", 0.0868, 0.5456, 0.2778], ["S", "4e", 0.3754, 0.6406, 0.048], ["S", "4e", 0.3793, 0.1298, 0.0423]]}}, "notes_on_the_results": {"notes": ["Through its 2 S, Ag1 shares corners with 4 Ag (Ag–S–Ag 76 to 92°). Through its 4 S, Ag2 shares edges with 3 Bi, and corners with 4 Ag (Ag–S–Ag 76 to 93°) and 3 Bi. Through its 6 S, Bi shares edges with 3 Ag and 6 Bi, and corners with 3 Ag. That count leaves out Cs.", "The relaxed crystal is itself among the listed phases, one from the Materials Project, and the Materials Project or the COD lists a sample in its space group.", "No moments survive from a start with parallel spins.", "The band gap is indirect, from a point near k = (0.11, 0.39, −0.06) to the zone-boundary point k = (0.5, 0, 0). The least direct gap lies at the zone-boundary point k = (0.5, 0, 0). Here k is in the reciprocal axes of the conventional cell.", "Its band edges weren't searched for again with spin–orbit coupling, so its gap with that may be too wide."], "on_the_method": {"known_error": "On compounds with a large volume per atom in our tests, it missed measured formation enthalpies by 0.06 eV per atom and volumes by 1.7% on average. Its competing phases and elements may have used any of our builds. Put on one zero, their energies agreed within 0.13 meV per atom in nine of ten, but about one magnetic run in fifty ended in another state."}}, "run_times": {"relaxation_and_ground_state": ["r²SCAN+rVV10 single point, 2 runs (28 atoms): 16 s (18 k-points, spin-polarised) and 20 s (60 k-points) on 16 vCPUs (AMD EPYC).", "r²SCAN+rVV10 single point (28 atoms, 12 k-points): 19 s on 4 vCPUs (AMD EPYC).", "r²SCAN+rVV10 relaxation (28 atoms, 18 k-points, 8 steps): 28 s on 16 vCPUs (AMD EPYC).", "r²SCAN+rVV10 single point with band energies, 2 runs (28 atoms, 18 k-points): 22 s (bands at 38 k-points) and 36 s (bands at 60 k-points) on 16 vCPUs (AMD EPYC).", "r²SCAN+rVV10+SOC single point with band energies (28 atoms, 12 k-points, bands at 12 k-points): 30 s on 16 vCPUs (AMD EPYC).", "Together these used 42 vCPU-minutes."]}}